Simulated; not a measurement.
{"step": "CH2CHCHCH2O* + O* → CH2CHCHCHO* + OH*", "face": "Ru(0001)", "about": "Part of a network of reactions for the thermal atomic layer deposition of Ru on itself. The slab was cut from the crystal at rev-vdW-DF2's lattice (a = 2.711, c = 4.276 Å), and is 6.4 Å thick, with its lowest 50% of atoms held. In rev-vdW-DF2's tests of this slab with Cl, CO and an adatom, a finer k-mesh than the energies' moved an energy of adsorption by up to 0.01 eV (0.5%), a wider cell (where the site was the same) by 0.01 eV (0.6%), and more held layers by 0.07 eV (3.3%), where the percentages are of those energies' mean size.", "method": "Plane-wave PAW DFT in our DFT code. rev-vdW-DF2 made the structures and vibrations, from starts that learned potentials proposed, and r²SCAN+rVV10, optB88-vdW and RPBE are single points on those structures. optB88-vdW is close kin to rev-vdW-DF2, so their agreement shows little, and RPBE has no dispersion, so it binds large fragments too weakly. A star marks what is adsorbed. Each fragment is alone in its cell on a clean face, where a film that grows is crowded and rough. Energies are electronic, with no zero-point energy unless they say so. The slab is Ru64, with its lowest 32 atoms held, in a cell of 1.02 nm² by 22.5 Å, with a dipole correction. Its k-mesh is 2×2 shifted for structures and 3×3 shifted for energies, which are extrapolated from a Gaussian smearing of 0.2 eV. Each energy had a search for lower electronic states. rev-vdW-DF2's also tested for a magnet, and the other methods have spin only where it found one. Wavenumbers are with the slab held still, so by the reduced mass the stretch of a bond to one of its atoms is too low, by up to about half where that atom is much the lighter. Reactants and products are each at their lowest found, and apart, from runs that aren't among those timed here. Atoms count as bonded within 1.22 times the sum of their covalent radii plus 0.1 Å, and hollows of different stacking aren't told apart.", "search": "The learned potential PET-MAD began 18 scans and 40 guesses with the bonds half made, and refined the lowest, which it also tried at 24 other places. Another learned potential climbed from 32 copies of the lowest tops. DFT tried 4 of the lowest paths, and a lower one may exist. Moves between sites and conformers are taken to be faster than the step. One calculator jumped between all these structures, which is the likely cause of any warning on its trajectory's energy.", "known_errors": ["Against 15 barriers of small molecules on Ru, Rh, Ir and NiAl, derived from measurements (three are those of functionals that match molecular beams, one of them RPBE), the mean absolute error was 0.41 eV (46% of the mean size) in rev-vdW-DF2, 0.50 (55%) in r²SCAN+rVV10, 0.35 (39%) in optB88-vdW and 0.16 (18%) in RPBE. On average rev-vdW-DF2 put the 7 from the gas 0.56 eV (77%) too low, the 5 splittings on the surface 0.29 eV (31%) too low and the 3 recombinations 0.28 eV (22%) too high. In rev-vdW-DF2, 29 differences between them of over 0.2 eV (0.87 on average) were 58% off, and 86% had the right sign. So rev-vdW-DF2 missed our pass mark (0.2 eV and 25%, with differences under 50% off and 85% right in sign). RPBE met it. Trends between faces are barely tested. No measured case had a halogen, a precursor or a large ligand, or was on Mo or a silicide.", "A random 162 steps were searched again on PET-MAD alone, about three times as hard and from another seed. In rev-vdW-DF2 its top was over 0.1 eV lower (about 14% of a typical barrier) in 24, and that much higher in 11. Only 10 of the lower ones were converged saddles that lead to the products, and those were at most 0.5 eV lower.", "As a test of the program alone, VASP made r²SCAN+rVV10 single points on the same structures for 1099 steps of smaller fragments without spin. Its barriers differed from our DFT code's by a mean 0.004 eV (0.6% of their mean size), and by at most 0.03."], "outcome": "The top is a saddle that was converged on DFT's forces, with a negative curvature along its mode. DFT relaxations from its two sides gave the structures before and after it. Those could stop at 0.05 eV/Å, so either may be a shelf and no true minimum.", "top_above_the_reactants_eV": {"rev-vdW-DF2": 1.63, "r²SCAN+rVV10": 1.76, "optB88-vdW": 1.73, "RPBE": 1.68, "range": "0.13 eV, 8% of their mean size (0.13 eV without RPBE)"}, "reaction_energy_eV": {"rev-vdW-DF2": 0.28, "r²SCAN+rVV10": 0.27, "optB88-vdW": 0.36, "RPBE": 0.27, "range": "0.09 eV, 31% of their mean size (0.09 eV without RPBE)", "signs": "agree"}, "rates": {"about": "By transition-state theory, at kT/h over the highest in free energy of the top and the two sides, with no tunnelling, diffusion or count of equivalent paths. Where two fragments meet, a constant is per site, and is to be multiplied by both coverages. The adsorbate's atoms vibrate harmonically on a rigid slab, with imaginary modes and those under 50 cm⁻¹ raised to that, which understates the entropy of what is loosely bound.", "°C": [200, 300, 400], "forward": {"rev-vdW-DF2_zero_point_change_to_the_top_eV": -0.21, "rev-vdW-DF2_prefactor_over_the_top_at_300_°C_per_s": "8.0e+12", "log10_rate_constant_per_s": {"rev-vdW-DF2": [-2.3, 0.4, 2.3], "r²SCAN+rVV10": [-3.6, -0.7, 1.4], "optB88-vdW": [-3.4, -0.5, 1.6], "RPBE": [-2.8, 0.0, 1.9], "range": [1.3, 1.1, 0.9], "range_without_RPBE": [1.3, 1.1, 0.9]}}, "backward": {"rev-vdW-DF2_zero_point_change_to_the_top_eV": -0.13, "rev-vdW-DF2_prefactor_over_the_top_at_300_°C_per_s": "1.4e+12", "log10_rate_constant_per_s": {"rev-vdW-DF2": [-0.8, 1.4, 3.0], "r²SCAN+rVV10": [-2.4, 0.1, 1.9], "optB88-vdW": [-1.1, 1.2, 2.8], "RPBE": [-1.5, 0.9, 2.5], "range": [1.6, 1.3, 1.1], "range_without_RPBE": [1.6, 1.3, 1.1]}}}, "in_rev-vdW-DF2": {"apart": {"CH2CHCHCH2O*": "C to 1 Ru (×2); C to 2 Ru; O to 2 Ru", "O*": "O to 3 Ru", "CH2CHCHCHO*": "C to 1 Ru (×4); O to 1 Ru", "OH*": "O to 3 Ru"}, "along_the_path": {"before": {"eV_against_the_top_on_the_structures_mesh": -1.16, "parting_C8–H10_Å": 1.11, "forming_H10–O12_Å": 2.31, "bonded": "C to 1 Ru (×2); C to 2 Ru; H to 1 Ru; O to 1 Ru; O to 3 Ru"}, "top": {"eV_against_the_top_on_the_structures_mesh": 0.0, "parting_C8–H10_Å": 1.48, "forming_H10–O12_Å": 1.16, "bonded": "C to 1 Ru (×2); C to 2 Ru; H to 1 Ru; O to 1 Ru; O to 3 Ru"}, "after": {"eV_against_the_top_on_the_structures_mesh": -1.04, "parting_C8–H10_Å": 3.77, "forming_H10–O12_Å": 0.98, "bonded": "C to 1 Ru (×3); C to 2 Ru; H to 1 Ru; O to 1 Ru; O to 2 Ru"}}, "at_the_top": {"bonds_to_the_slab_Å": {"C1–Ru(s)": [2.22], "C4–Ru(s)": [2.34], "C6–Ru(s)": [2.23, 2.35], "H7–Ru(s)": [1.88], "O11–Ru(s)": [2.04], "O12–Ru(s)": [2.05, 2.12, 2.17]}, "own_bonds_Å": {"C1–C4": 1.42, "C4–C6": 1.46, "C6–H7": 1.19, "C6–C8": 1.48, "C8–O11": 1.33, "H10–O12": 1.16}, "bader_charge_e": -1.29, "bader_charges_e": {"C1": -0.14, "C4": -0.09, "C6": -0.21, "C8": 0.53, "O11": -1.0, "O12": -0.95}, "work_function_eV": {"clean": 5.3, "with_it": 4.55}, "d_band_centre_of_the_bonded_atoms_when_clean_eV": -1.46, "largest_move_of_a_slab_atom_Å": 0.1, "wavenumbers_cm-1": "1347i 88 137 148 245 289 318 335 361 381 436 453 466 547 574 712 838 891 894 921 976 1073 1101 1121 1172 1184 1263 1311 1338 1367 1423 2077 2929 2962 3020 3085", "structure_Å": "C1 0.00 0.00 2.23; H2 0.75 0.79 2.40; H3 -0.98 0.21 2.67; C4 0.44 -1.35 2.20; H5 -0.22 -2.14 2.57; C6 1.82 -1.73 1.90; H7 2.50 -0.75 1.87; C8 2.63 -2.72 2.64; H9 2.64 -2.72 3.74; H10 1.81 -3.90 2.28; O11 3.80 -3.02 2.08; O12 1.35 -4.48 1.38; Ru(s) -0.14 -0.54 0.08; Ru(s) 1.27 -2.84 0.05; Ru(s) 2.62 -0.57 0.01; Ru(s) 4.00 -2.92 0.05; Ru(s) -0.15 -5.29 0.04; Ru(s) 2.65 -5.30 0.03"}}, "run_times": ["a search for a fragment's poses with the learned potential PET-MAD (75 atoms): 508 s on 16 vCPUs (AMD EPYC).", "a search for a step's saddles with the learned potential PET-MAD (76 atoms): 2,140 s on 16 vCPUs (AMD EPYC).", "rev-vdW-DF2 search for a saddle and its ends in our DFT code, with the learned potential PET-MAD choosing the steps, 2 runs (76 atoms): 779 to 1,202 s each on 16 vCPUs (AMD EPYC).", "rev-vdW-DF2 relaxation of a slab in our DFT code (64 atoms): 29 s on 16 vCPUs (AMD EPYC).", "rev-vdW-DF2 single point on a slab in our DFT code, with a search for lower electronic states, 3 runs (64 to 76 atoms): 16 to 356 s each on 16 vCPUs (AMD EPYC).", "r²SCAN+rVV10 single point on a slab in our DFT code, with a search for lower electronic states, 2 runs (64 to 76 atoms): 130 to 251 s each on 16 vCPUs (AMD EPYC).", "optB88-vdW single point on a slab in our DFT code, with a search for lower electronic states, 2 runs (64 to 76 atoms): 32 to 74 s each on 16 vCPUs (AMD EPYC).", "RPBE single point on a slab in our DFT code, with a search for lower electronic states, 2 runs (64 to 76 atoms): 24 to 65 s each on 16 vCPUs (AMD EPYC).", "searches for saddles and their ends with a learned potential, and not DFT (76 atoms): 18 s on one shared H100.", "rev-vdW-DF2 force constants of an adsorbate by finite differences in our DFT code, 2 runs (76 atoms): 627 to 760 s each on 16 vCPUs (AMD EPYC, Intel Xeon)."]}